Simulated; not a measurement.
{"formula": "FrLiMnSe2", "space_group": "I-4m2", "property": "electric field gradients and quadrupole couplings", "method": {"name": "r²SCAN+rVV10", "program": "dft", "known_error": "In our tests on 74 crystals, none a known magnet or with a U, 83 quadrupole couplings lay typically 10% from the measured ones, but small ones can be far off, and in four salts with nearly degenerate d orbitals Fe's Mössbauer splittings were mostly 1.6 to 3 times too large."}, "notes": ["The gradients are for atoms at rest. Vzz is the tensor's principal value of largest size. A coupling is the size of eQVzz/h, for the isotope's tabulated quadrupole moment Q (Stone, IAEA, INDC(NDS)-0833, 2021).", "We haven't compared a gradient at Fr with measurement, so the known error doesn't cover it.", "The gradients are those of the magnetic state, whose order, uneven filling of the orbitals or slight distortion can give a site a gradient or an asymmetry that the structure's symmetry forbids. Where it makes a site's atoms differ, the largest is given. An NQR line leaves out the hyperfine field of that order, which would split it.", "The values leave out spin–orbit coupling.", "The remaining notes are on the crystal's structure and ground state.", "Nearly all the compounds of Fr from which the hull is built are copies of like elements' compounds, so a missing competing phase is likelier than usual.", "Without a U, the gap in r²SCAN+rVV10 of a compound with moments on an open d shell can be several times too narrow.", "r²SCAN+rVV10 can choose the wrong magnetic order, or give one to a crystal that really has none."], "values": {"sites": {"Fr": {"Vzz_1e21_V_per_m2": -8.84, "asymmetry": 0.0}, "Li": {"Vzz_1e21_V_per_m2": 0.012, "asymmetry": 0.01, "isotope": "7Li", "quadrupole_coupling_size_MHz": 0.012, "highest_NQR_line_MHz": 0.006}, "Mn": {"Vzz_1e21_V_per_m2": 2.36, "asymmetry": 0.0, "Vzz_axis": "along c", "isotope": "55Mn", "quadrupole_coupling_size_MHz": 18.8, "highest_NQR_line_MHz": 5.64}, "Se": {"Vzz_1e21_V_per_m2": 7.27, "asymmetry": 0.7}}}, "structure": {"cell": {"a": 4.291, "c": 14.673}, "sites": [["Fr", "2a", 0, 0, 0], ["Li", "2c", 0, 0.5, 0.25], ["Mn", "2d", 0, 0.5, 0.75], ["Se", "4e", 0, 0, 0.344]], "relaxed_in": "r²SCAN+rVV10", "starting_structure": "a guess, made by putting other elements into another crystal's structure, with its cell estimated from like compounds, by learned potentials and a fit to DFT's volumes"}, "ground_state": {"method": "r²SCAN+rVV10", "program": "dft", "energy_above_hull_meV_per_atom": 0, "magnetic_order": "antiferromagnetic"}, "notes_on_the_results": {"notes": ["By Löwdin's projections, Mn's d orbitals hold 5.42 electrons, and dxy + dx²−y² − (dxz + dyz)/2 − dz² is +0.04, with z along the axis of Vzz. These counts move charge from anions to cations, so they compare only between sites with like neighbours, and to about 0.03 electron. A positive imbalance makes Vzz more positive, but uneven p orbitals, which aren't counted, often outweigh it."]}, "run_times": {"this_property": ["r²SCAN+rVV10 single point with electric field gradients (10 atoms, 144 k-points, spin-polarised): 21 s on 16 vCPUs (Intel Xeon).", "r²SCAN+rVV10 single point (10 atoms, 144 k-points, spin-polarised): 29 s on 16 vCPUs (Intel Xeon).", "Together these used 13 vCPU-minutes."]}}